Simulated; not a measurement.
{"formula": "BaFeF6", "space_group": "R-3m", "property": "plasma frequency and Fermi velocity", "method": {"name": "r²SCAN+U (U = 2.5 eV on Fe)", "program": "The DFT code and BoltzTraP2 26.3.1", "known_error": "In our tests on 28 metals, its plasma frequencies missed the measured ones by 13% in the median and were mostly too high, most of all in the magnets Fe and FeSn, at 1.7 and 2.6 times the measured."}, "notes": ["BoltzTraP2 interpolated the bands from 238 irreducible k-points. The sums over the Fermi surface are at 300 K, without spin–orbit coupling. The plasma frequency is Drude's, unscreened. All electrons are taken to have one mean free path λ, which isn't calculated. Correlations that make electrons heavier are left out.", "These figures depend on the U, and this method can leave a real Mott insulator metallic.", "These are the figures of the magnetic order that is given, and can change much with that order.", "The remaining notes are on the crystal's structure and ground state.", "r²SCAN+U can choose the wrong magnetic order, or give one to a crystal that really has none."], "caution": "The crystal's structure or ground state is in some doubt; see the notes after the results.", "structure": {"cell": {"a": 7.398, "c": 7.068}, "sites": [["Ba", "3a", 0, 0, 0], ["Fe", "3b", 0, 0, 0.5], ["F", "18h", 0.1151, 0.8849, 0.6582]], "relaxed_in": "r²SCAN+U (U = 2.5 eV on Fe)", "starting_structure": "a calculated one, made by putting other elements into a structure from the Materials Project or the Crystallography Open Database and relaxing it with the learned potential PET-OMat"}, "values": {"plasma_frequency_eV": 1.38, "rms_fermi_velocity_1e5_m_per_s": 1.4, "resistivity_times_mean_free_path_1e-16_ohm_m2": 38.0, "lowest_plasma_frequency_eV": 1.2, "highest_plasma_frequency_eV": 1.67, "resistivity_times_mean_free_path_along_best_axis_1e-16_ohm_m2": 25.8, "resistivity_times_mean_free_path_along_worst_axis_1e-16_ohm_m2": 49.7, "spin_polarisation_of_current_percent": 100}, "ground_state": {"method": "r²SCAN+U", "program": "dft", "energy_above_hull_meV_per_atom": 15, "magnetic_order": "ferromagnetic", "kind_of_order_is_decided_in_this_method": false}, "notes_on_the_results": {"notes": ["The plasma frequency is 1.20 eV in the ab plane and 1.67 along c, with a root mean square of 1.38.", "The resistivity times λ is 49.7 × 10⁻¹⁶ Ω m² in the ab plane and 25.8 along c, with a harmonic mean of 38.0.", "The mean plasma frequency is 1.38 eV for the majority spin and 0.00 eV for the minority spin, which add in squares. In these sums the two spins have 0.52 and 0.00 states per eV and atom. With one relaxation time, the current's spin polarisation is 100%, in favour of the majority spin.", "The remaining notes are on the crystal's structure and ground state.", "The crystal lies 15 meV per atom above another structure of this formula, one built by analogy with a form of BaNiF₆, in space group C2/m, which starts out like this one and relaxes to a lower minimum.", "The Fe ions lie on a symmetry axis and, by a rough count from the net moment, may have their d level partly filled. Uniform strains that split it led to no clearly lower state, but no run started from a Jahn–Teller distortion that alternates from ion to ion. So r²SCAN+U could have missed a gap that needs such a distortion, or an order of the orbitals or charges.", "The crystal comes out as a metal with its U, which suits insulators: a U favours moments, and an order of charges or orbitals that would open a gap can be missed."]}, "run_times": {"this_property": ["r²SCAN+U single point with band energies, 3 runs (8 atoms, 10×10×10 k-mesh, spin-polarised): from 17 s (bands at 94 k-points) to 28 s (bands at 320 k-points) on 16 vCPUs (AMD EPYC), summing to 65 s.", "BoltzTraP2, band interpolation and Boltzmann transport, 2 runs (8 atoms, 2 bands): 3 s (94 irreducible k-points) and 4 s (238 irreducible k-points) on 4 vCPUs (AMD EPYC).", "Together these used 18 vCPU-minutes."]}}